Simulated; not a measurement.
{"formula": "Pd2Cu2Al3", "space_group": "R-3m", "property": "orbital make-up of the electronic states", "method": {"name": "r²SCAN, with Löwdin's projections of the states", "program": "our DFT code", "known_error": "In our tests on 61 crystals, our DFT code and VASP agreed within 0.05 eV on a centre and 1 point on a share nine times in ten, but another choice of orbitals often changes a share by 10 to 60% of itself, and typically moves a centre by 0.1 eV, or by 0.3 for an early metal's d and 0.7 for a metal's p."}, "notes": ["Our DFT code projects the states on free atoms' orbitals, made orthogonal by Löwdin's method, and our own script averages over energy, so counts and shares are approximate.", "A shell's centre is the mean energy of the middle 80% of its filled states, over all its element's atoms, and its marks are the means around their 10% and 90% points. Its count includes its share of the bonds, so a formally empty shell has one too.", "Energies are from the Fermi level, and states are counted down to −12 eV, or −17 for Al 3p. A shell may have gaps between its marks, so its centre is a mean and needn't be a level. Weight in a distant band can pull a mark far out, and the centre too.", "Densities of states are of both spins, and are converged to about 5%, except beside narrow peaks and in dips. Those at the Fermi level are averaged over about 0.1 eV, so beside a steep edge they take in its tail.", "The rest of the states lies in shells that aren't named, such as most elements' outer s, or in no orbital, as between the atoms. Most metals' empty p shells aren't projected on, so their neighbours' counts and shares take in part of that weight."], "structure": {"cell": {"a": 4.203, "c": 18.612}, "sites": [["Pd", "6c", 0, 0, 0.2849], ["Cu", "6c", 0, 0, 0.1424], ["Al", "3a", 0, 0, 0], ["Al", "6c", 0, 0, 0.4276]], "relaxed_in": "r²SCAN", "starting_structure": "a calculated one from the Alexandria database"}, "values": {"filled_shells": {"Pd 4d": {"electrons_per_atom": 9.4, "centre_eV": -4.24, "lower_mark_eV": -6.1, "upper_mark_eV": -2.3}, "Cu 3d": {"electrons_per_atom": 9.7, "centre_eV": -3.4, "lower_mark_eV": -4.7, "upper_mark_eV": -2.3}, "Al 3p": {"electrons_per_atom": 2.4, "centre_eV": -4.24, "lower_mark_eV": -8.0, "upper_mark_eV": -0.7}}, "states_at_the_fermi_level_per_eV_per_atom": 0.24, "mean_states_per_eV_per_atom_in_ranges_from_the_fermi_level": {"−1.5 to 0 eV": 0.32, "−0.3 to 0 eV": 0.27, "0 to 0.3 eV": 0.24, "0 to 1.5 eV": 0.2}, "shares_at_the_fermi_level_percent": {"Al 3p": 49, "Pd 4d": 19, "Cu 3d": 9, "the rest": 22}, "states_at_the_fermi_level_per_eV_per_atom_of_its_element": {"Pd 4d": 0.16, "Cu 3d": 0.081, "Al 3p": 0.28}}, "ground_state": {"method": "r²SCAN", "program": "our DFT code", "energy_above_hull_meV_per_atom": 60, "magnetic_order": "none"}, "notes_on_the_results": {"notes": ["Within 1.5 eV of the Fermi level the density of states, per eV and atom and averaged over about 0.1 eV, is highest (0.42) at −0.85 eV. Within 1.5 eV of the Fermi level it is lowest (0.14) at the upper end of that range."]}, "run_times": {"this_property": ["Our DFT code, r²SCAN single point with density of states (7 atoms, 10×10×10 k-mesh, 18×18×18 k-mesh for the density of states): 15 s on 16 vCPUs (AMD EPYC)."]}}